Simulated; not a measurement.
{"formula": "Na2Te2O5", "space_group": "C2/c", "property": "point defect", "of": {"defect": "Na vacancy", "site": ["Na", "8f", 0.1709, 0.0068, 0.706]}, "method": {"name": "r²SCAN supercell at one k-point, searched from several starting structures in PBEsol, corrected for its size, and set against HSE06's band edges", "program": "VASP 6.6.1, with our DFT code for the band edges and the permittivity, and pydefect 0.10.1 for the correction", "known_error": "This sort of defect wasn't checked systematically, but donors' levels deeper than 0.1 eV were 0.4 eV from measured ones on average, and anion vacancies' 0.6 eV, and localised holes were up to 0.8 eV too deep; formation energies were 0.5 eV off for Schottky and Frenkel pairs, nearly all in halides, and a like calculation of neutral oxygen vacancies was 0.8 eV off."}, "notes": ["The remaining notes are on the crystal's structure and ground state.", "The gap in r²SCAN is typically 20 to 30% too narrow, by our tests."], "caution": "Some of these results are doubtful; see the notes after them.", "values": {"host_band_gap_eV": 4.09, "stable_charges": [0, -1], "further_charges_may_be_stable": true, "transition_levels": [{"charges": "0/-1", "above_valence_band_eV": 0.84, "below_conduction_band_eV": 3.25, "kind": "hole localised at the defect"}], "formation_energy_with_fermi_level_at_valence_band_top_eV": {"+1": 2.26, "0": 1.61, "-1": 2.45}, "formation_energy_with_fermi_level_in_mid_gap_eV": 0.41, "growth_for_these_energies": {"favours_the_defect": "most", "chemical_potentials_from_elements_at_0_K_eV": {"Na": -2.68}, "in_equilibrium_with": ["solid Na₂Te₄O₉ from the Materials Project", "solid NaTeO₃ (structure by analogy)"]}, "opposite_growth": {"chemical_potentials_from_elements_at_0_K_eV": {"Na": -2.41}, "in_equilibrium_with": ["elemental Te", "solid Na₂TeO₃ from the Materials Project"], "adds_to_formation_energy_eV": 0.27}, "unpaired_electrons": {"0": 1, "-1": 0}}, "structure": {"cell": {"a": 23.513, "b": 4.894, "c": 9.741, "beta": 102.63}, "sites": [["Na", "8f", 0.0511, 0.0174, 0.4111], ["Na", "8f", 0.1709, 0.0068, 0.706], ["Te", "8f", 0.06, 0.4954, 0.1779], ["Te", "8f", 0.1896, 0.4114, 0.4537], ["O", "8f", 0.046, 0.47, 0.861], ["O", "8f", 0.0523, 0.1194, 0.1549], ["O", "8f", 0.1459, 0.4958, 0.248], ["O", "8f", 0.1475, 0.0989, 0.4621], ["O", "8f", 0.2469, 0.252, 0.3654]], "relaxed_in": "r²SCAN", "starting_structure": "a measured one from the Crystallography Open Database"}, "ground_state": {"method": "r²SCAN", "program": "our DFT code", "energy_above_hull_meV_per_atom": 0, "magnetic_order": "none"}, "notes_on_the_results": {"notes": ["Charges from +1 to −1 were calculated, in a supercell of 72 atoms whose images lie 9.8 Å apart. There, at one mean-value k-point, away from Γ, VASP relaxed ten defect structures with PBEsol, and then, with r²SCAN, the best at each charge that the defect held. A relaxation stops, often at its first step in the second functional, once it is predicted to gain under 4 meV more in the first or 8 meV in the second, and that gain is counted. One that runs out of steps may have up to 50 meV left. The size correction (after Kumagai and Oba) uses a static permittivity of 6 to 40 by axis. Of two sites it is on the one that is lowest at a charge of −1, by 0.12 eV in PBEsol. Its other charges were started only there, and on another site its levels may differ.", "Aligned by the mean electrostatic potential, HSE06's valence-band top lies 0.48 eV below r²SCAN's, and its conduction-band bottom 0.26 eV above r²SCAN's, whose gap is 3.35 eV with the supercell's settings. These values leave out spin–orbit coupling, which narrows the ground state's gap by 0.04 eV. Unless it is said below, a deep level stays put while those edges move, so its depth changes by that edge's shift.", "At the level (0/−1) the hole is localised on and around one Te (one with 4 O neighbours). Its energy is taken from the orbital that it empties, in the distorted cell with that orbital filled, since r²SCAN would spread it out, and moves with the valence-band top from r²SCAN to HSE06. In our tests holes that spread this far over their neighbours came out 0.2 to 0.3 eV too deep in a cell of the usual size. It isn't known whether the defect can turn positive, since no starting structure put a second hole into the first one's distortion.", "At a charge of −1, its 7 nearest O (at first 2.36 to 2.79 Å away) move about 0.1 Å outwards. At a charge of 0 the defect has the localised hole. 25% of its orbital is on one Te, with 57% in all on four O nearby. The Te's 4 bonds to O, of 1.82 to 2.26 Å, shorten by between 0.01 and 0.11 Å. Another bond of 2.46 Å, between one O and one Te, shortens by 0.23 Å.", "At a charge of +1 it or the atoms near it can rearrange, but the best such structure that was found misses being stable by 0.65 eV where it comes nearest: one O atom nearby moves 1.0 Å, and then has 1 O at 1.54 Å.", "The following capture's numbers are only for information, and aren't settled, since the carrier is loosely trapped, and in GaN such a one's emission came out 0.8 eV too low. At a charge of 0 the defect can capture an electron from the conduction-band bottom, which frees 3.25 eV. The atoms then move, by 3.8 amu^½ Å in mass-weighted distance, and give 1.03 eV to phonons, so the emission peaks at 2.22 eV. Of that relaxation, 0.37 eV is the correction for the cell's size, mostly for the ions' polarisation beyond it. The motion and its forces are only those within the cell. By the forces that set off that motion, the phonons' mean energy is 57 meV, and so the Huang–Rhys factor is 18. That makes the band 0.57 eV wide at half its height in the cold, and 0.64 eV at 300 K. The two states' parabolas cross 1.2 eV up, which is the classical barrier to capture without light. Any error in HSE06's gap passes into these energies.", "With the Fermi level at the conduction-band bottom, Te on Na's site and a distant vacancy of Te together cost 3.1 eV less, so there this vacancy may turn into such a pair. By this method a hole also traps itself in the perfect crystal, by 0.44 eV, so no more than the rest of its depth binds it to the defect.", "O₂ is taken as no richer than at 1000 K and 1 bar, and all else is at 0 K. With the Fermi level less than 1.64 eV below the conduction-band bottom its energy is below zero, so it would form until it had pushed the Fermi level back.", "Only the nearest neighbours are listed, so longer bonds may be left out. HSE06 often makes so wide a gap too narrow, by a few tenths of an eV or, in the widest, by over 2 eV, so levels may lie further from one edge or both than is given, and one just inside the true gap may be missed. The edges' error also passes into the formation energies of charged states, and of those with a shallow or localised carrier."]}, "run_times": {"this_property": ["Our DFT code, r²SCAN single point (36 atoms, 25 k-points): 34 s on 4 vCPUs (Intel Xeon Platinum 8259CL).", "Our DFT code, HSE06 single point with band energies (36 atoms, 10 k-points, bands at 4 k-points): 4.7 min on 16 vCPUs (Intel Xeon).", "Our DFT code, r²SCAN single point with band energies (36 atoms, 36 k-points, bands at 4 k-points): 36 s on 4 vCPUs (Intel Xeon 6975P-C).", "Our DFT code, r²SCAN DFPT Γ-point phonons, permittivity and Born charges with their ground state (36 atoms, 25 k-points, further k-points of its own for the field's response): 8 s on one H100 GPU.", "pydefect, finite-size charge corrections, 18 runs: 2 to 5 s each on 4 vCPUs, summing to 56 s.", "Its runs, timed or not, include those on the perfect crystal, and any on an element, but not those behind its hull of competing phases."]}}